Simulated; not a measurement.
{"kind": "a ferroelectric domain wall in a random alloy", "material": "Hf₀.₉₆₄Si₀.₀₃₆O₂", "phase": "the polar orthorhombic phase (Pca2₁), with its long axis a, its polar and spacer layers of oxygen stacked along b, and its polar axis c. Its non-polar parent is taken as the cubic fluorite", "condition": "on its own relaxed lattice", "wall": "180° wall on (010), with the tetragonal pattern reversed and the polar layers in register, which is locally Pbca", "domains": "B is A under the operation (a,b,−c) about a cation's site of the cubic fluorite. The tetragonal pattern is the oxygen columns' alternating shift along a.", "route": "As the wall moves, the threefold oxygens pass through the cations' plane, into the next tetrahedron along c. A layer that is half switched shears towards the monoclinic phase, and isn't counted as a form of this wall.", "method": "Plane-wave PAW DFT at 0 K, with no applied field and no zero-point energy, in the DFT code, whose builds are named with the runs below. The main method is r²SCAN+rVV10, on whose forces the structures were relaxed. The periodic cell has 168 sites and two walls, and is 35 Å long. It holds one random arrangement (number 2), with the guests spread evenly over the planes, and its lattice is the single domain's, relaxed in the host's shape. The wall's energy is the mean of four walls, from two cells in which the domains have changed places, so that the alloy's local preference for either domain cancels. One wall was then put at four places, 5.0 Å apart, which climbing elastic bands join. The learned potential PET-MAD proposed starts and steps. It relaxed 6 shaken copies of each single domain, 11 of each place of the wall and several starting paths for each band, and DFT tried the lowest. A copy of a single domain in which a row had reversed wasn't counted, though in a rich alloy one can be lower. The values in r²SCAN, PBEsol, LDA and HSE06 are single points on the main method's structures, stretched as each one's lattice of the pure host is, which tend to agree better than separate relaxations would. In a rich alloy the pure host's stretch leaves the other methods under stress. The DFT code's energies are on a shifted 2×2×1 k-mesh, at a cutoff of 540 eV (510 in HSE06). Its search for lower electronic states was on for each of those points, which were closed shells, without spin.", "numerical_checks": "One arrangement in a small cell is only a sample. Along one series of AlScN the wall's energy strayed from a smooth trend by up to about 20%. Barriers hold only for the cell that is named, since in AlN eight lone defects' effects on one changed by 100% of their mean size, on average, in a cell of twice the area.", "series": ["The 180° wall on (010), with the tetragonal pattern reversed and the polar layers in register, which is locally Pbca, moving so that the threefold oxygens pass through the cations' plane, into the next tetrahedron along c, in HfO₂ alloyed with Si, in arrangement 2, changing the share of its Hf that is replaced", "The 180° wall on (010), with the tetragonal pattern reversed and the polar layers in register, which is locally Pbca, moving so that the threefold oxygens pass through the cations' plane, into the next tetrahedron along c, in HfO₂ with about 4% of its Hf replaced, in arrangement 2, changing the guests"], "lab_check": "No measured wall energy, barrier or binding energy was found for HfO₂ or ZrO₂, so these values are unchecked. Of the first twelve 180° walls calculated in Hf₀.₅Zr₀.₅O₂, the main method's lowest is the one that is locally Pbca, which is the one that has been imaged (PMC8814215). That is a weak test, since earlier calculations agree. A preprint's line scans find more La at two of HfO₂'s walls than in the domains (arXiv:2603.15041), and our mark, set beforehand, was that La paired with a vacancy binds by over 0.05 eV at more than half of the walls. It does so at four of the six that were calculated, one of them by only 0.07 eV, and the other two give no binding, since the vacancy hops. That too is weak, as it tests only a sign, and our rule for telling a hop was settled after those runs.", "doubts": ["Some of these results are doubtful; see the notes after them."], "wall_energy_mJ_per_m2": {"r²SCAN+rVV10": 57, "r²SCAN": 66, "PBEsol": 60, "LDA": 53, "HSE06": 74}, "agreement": "The methods agree on the sign of the wall's energy, and span 28% of the largest value.", "frame": "The wall lies in the xy plane, with the domain A above it and B below, and a step moves it upwards, so that B grows. From the non-polar parent, A's cations are shifted against its anions towards +x, and B's towards −x, and at a 90° wall both towards +z as well. A row is a line of atoms along x.", "steps": [{"band": 2, "cations_beside_the_oxygens_that_move": {"Hf": 8}, "barrier_upwards_and_downwards_eV": {"r²SCAN+rVV10": [0.845, 0.91], "r²SCAN": [0.874, 0.944], "PBEsol": [0.831, 0.885], "LDA": [0.864, 0.911], "HSE06": [0.949, 1.021]}}, {"band": 3, "cations_beside_the_oxygens_that_move": {"Hf": 8}, "barrier_upwards_and_downwards_eV": {"r²SCAN+rVV10": [0.837, 0.84], "r²SCAN": [0.865, 0.868], "PBEsol": [0.823, 0.826], "LDA": [0.857, 0.861], "HSE06": [0.94, 0.943]}}], "in_r²SCAN+rVV10": {"lattice_Å": {"a": 5.253, "b": 4.995, "c": 5.032}, "shift_between_the_domains_as_a_share_of_the_pure_host's": 1.04, "wall's_area_in_the_cell_Å2": 52.9, "pure_host's_wall_energy_mJ_per_m2": -39, "bonds_and_charges": {"about": "An ion's neighbours are the counter-ions within 1.27 times the mean of its three shortest bonds.", "in_a_single_domain": {"O": {"least_and_most_Bader_charge": [-1.52, -1.29]}, "Hf": {"ions_by_number_of_neighbours": {"6": 4, "7": 50}, "shortest_mean_longest_bond_Å": [1.96, 2.142, 2.415], "least_and_most_Bader_charge": [2.72, 2.74]}, "Si": {"ions_by_number_of_neighbours": {"6": 2}, "shortest_mean_longest_bond_Å": [1.759, 1.852, 2.077], "least_and_most_Bader_charge": [3.3, 3.3]}}, "within_2.9_Å_of_the_walls": {"O": {"least_and_most_Bader_charge": [-1.55, -1.3]}, "Hf": {"ions_by_number_of_neighbours": {"7": 15}, "shortest_mean_longest_bond_Å": [1.983, 2.145, 2.523], "least_and_most_Bader_charge": [2.71, 2.74]}, "Si": {"ions_by_number_of_neighbours": {"4": 1}, "shortest_mean_longest_bond_Å": [1.649, 1.676, 1.715], "least_and_most_Bader_charge": [3.28, 3.28]}}}, "about_the_shift_between_the_domains": "It's the oxygens' travel on this route, which grows as the polar distortion weakens."}, "gap_on_the_k-mesh,_which_misses_Γ,_in_a_single_domain_and_with_the_walls_eV": {"r²SCAN+rVV10": [4.9, 4.65], "HSE06": [6.01, 5.75]}, "structure_in_r²SCAN+rVV10": {"about": "The atoms within 2.9 Å of the plane where the domains were joined, in Å.", "cell": [[5.032, 5.253, 0.0], [-5.032, 5.253, 0.0], [0.052, -0.135, 34.973]], "atoms": ["O -0.619 2.010 -2.405", "O -3.138 5.874 -2.094", "O -0.516 4.493 -2.877", "O 1.694 3.225 -2.880", "O -0.732 7.143 -2.150", "O -3.172 0.680 -2.081", "O -5.814 4.539 -2.861", "O -3.323 3.284 -2.796", "Hf 0.002 0.206 -1.273", "Hf 2.496 2.451 -1.177", "Hf 0.014 5.451 -1.145", "Hf -2.501 2.471 -1.185", "O 1.253 1.407 0.197", "O -1.259 6.524 0.226", "O 1.228 3.902 -0.229", "O 3.744 4.008 -0.255", "O 1.268 6.659 0.220", "O -1.230 1.279 0.103", "O -3.813 3.905 -0.241", "O -1.289 4.012 -0.256", "Hf -0.037 2.832 1.130", "Hf -2.571 5.096 1.114", "Hf -0.043 8.093 1.120", "Hf 2.494 5.094 1.103", "O 0.598 1.982 2.858", "O -1.933 5.942 2.859", "O 0.617 4.608 2.085", "O 3.122 3.330 2.091", "O 0.588 7.236 2.861", "O -1.902 0.713 2.823", "O -4.427 4.609 2.092", "O -1.909 3.320 2.076"]}, "notes_on_the_results": {"doubts": ["Band 1 has more humps than its images resolve, so a lower form or path may have been missed."]}, "run_times": ["r²SCAN+rVV10 relaxation of the unit cell, with starts or steps proposed by the learned potential PET-MAD, and its Berry phases (12 atoms): 73 s on 8 vCPUs (AMD EPYC).", "r²SCAN+rVV10 relaxations and elastic bands of a clean wall in the DFT code, with starts or steps proposed by the learned potential PET-MAD (84 atoms): 2,595 s on 8 vCPUs (AMD EPYC).", "r²SCAN+rVV10 single points, with a search for lower electronic states (84 atoms): 558 s on 8 vCPUs (AMD EPYC).", "r²SCAN+rVV10 relaxations of the alloy's two single domains, in the DFT code, with starts or steps proposed by the learned potential PET-MAD (168 atoms): 392 s on 16 vCPUs (AMD EPYC).", "r²SCAN+rVV10 relaxations of the alloy with the wall at one place, in the DFT code, with starts or steps proposed by the learned potential PET-MAD, 5 runs (168 atoms): 197 to 416 s each on 16 vCPUs (AMD EPYC).", "r²SCAN+rVV10 elastic bands of one step of the wall, in the DFT code, with starts or steps proposed by the learned potential PET-MAD, 3 runs (168 atoms): 1,545 to 2,818 s each on 16 vCPUs (AMD EPYC, Intel Xeon).", "r²SCAN+rVV10 single points, with a search for lower electronic states (168 atoms): 7,367 s on 16 vCPUs (Intel Xeon).", "r²SCAN relaxation of the unit cell, with starts or steps proposed by the learned potential PET-MAD, and its Berry phases (12 atoms): 61 s on 8 vCPUs (AMD EPYC).", "r²SCAN single points, with a search for lower electronic states (168 atoms): 4,184 s on 16 vCPUs (Intel Xeon).", "PBEsol relaxation of the unit cell, with starts or steps proposed by the learned potential PET-MAD, and its Berry phases (12 atoms): 63 s on 8 vCPUs (AMD EPYC).", "PBEsol single points, with a search for lower electronic states (168 atoms): 3,019 s on 16 vCPUs (Intel Xeon).", "LDA relaxation of the unit cell, with starts or steps proposed by the learned potential PET-MAD, and its Berry phases (12 atoms): 55 s on 8 vCPUs (AMD EPYC).", "LDA single points, with a search for lower electronic states (168 atoms): 555 s on 16 vCPUs (Intel Xeon 6975P-C).", "HSE06 relaxation of the unit cell, with starts or steps proposed by the learned potential PET-MAD (12 atoms): 63 s on 8 vCPUs (AMD EPYC).", "HSE06 single points, with a search for lower electronic states (168 atoms): 24,728 s on 16 vCPUs (AMD EPYC 9755)."]}